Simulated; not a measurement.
{"property": "migration barrier of a dopant or an impurity", "host": "BAs", "host_structure": "zinc-blende", "guest": "C", "defect": "interstitial C", "charge": 0, "unpaired_electrons": 2, "choice_of_charge": "A rough first look in r²SCAN tried the charges +4, +2, 0 and −2, and set aside +4, for which it had no lowest form that held its carriers. This one was taken as the lowest of the rest over part of the gap. It needn't be the stable one at a given Fermi level.", "definition": "The highest point of the lowest path that was found on which the guest can travel without end in at least one direction, counted from the defect's lowest form (a form is a relaxed local minimum), at a fixed charge and spin. As for diffusion in equilibrium, the path needn't pass through that form, though a guest that starts there has to get out of it first. The guest may take a host atom's site while that atom stays beside it (within 3.3 Å for the lowest form, unless the path has a lower one, and about 4.7 Å on the way, or 0.3 Å more in the larger cell). It leaves out the energy to form the defect, and any trapping at others.", "method": "Plane-wave PAW DFT in our DFT code, on the host's r²SCAN lattice, with the supercell fixed and all atoms free. Forms were relaxed from many starts and joined by climbing-image elastic bands, in r²SCAN at 420 eV, in 64 sites with 2×2×2 k-points. The search then went on from its low forms and hops in 216 sites with one mean-value k-point. In all it took 163 relaxations and 119 bands in r²SCAN. r²SCAN's barrier is from single points on the deciding structures, at 520 eV with 2×2×2 k-points. HSE06's adds to each of those the change from r²SCAN to HSE06 in the 64-site cell, where both relaxed the forms and the bands. HSE06 had no search of its own. The number of unpaired electrons was held, and a path on which it changes could be lower. There is no zero-point, thermal, spin–orbit or added dispersion term.", "known_errors": "Against measured barriers of interstitials, r²SCAN missed 13 in covalent semiconductors, mostly silicon, by 0.11 eV on average (at worst 0.75 too low); 5 of H, Li and He in TiO₂, SnO₂ and In₂O₃ by 0.42 eV on average (at worst 1.15 too low); and 10 loosely measured ones, most in nitrides, by 0.43 eV on average (at worst 1.15 too low). HSE06 did about as well. None was of a halogen or in HfO₂, ZrO₂ or Al₂O₃, and a measured barrier can include trapping or be along a harder direction. The search can miss a lower form or path. A second one, with other random starts and twice the effort, moved 3 of 97 barriers by over 0.1 eV. VASP, on the same structures, came within 0.02 eV of 18 r²SCAN barriers of closed-shell defects in hosts with a gap, on average, and 0.11 at worst.", "doubts": ["Some of these results are doubtful; see the notes after them."], "migration_barrier_eV": {"r2SCAN": 1.03, "HSE06": 1.05}, "r2SCAN_barrier_is_for_travel": "in all three dimensions", "directions": {"about": "These are r²SCAN's as relaxed, and those by extent count from form A. Directions and planes are in the conventional cell, and stand for their equivalents, which together may span more dimensions than one path does. All but the lowest had a lighter search, and so are upper bounds.", "r2SCAN_barriers_by_extent_of_travel_eV": {"in all three dimensions": 1.03}}, "path": {"about": "Structures and energies here are r²SCAN's as relaxed, before the final single points, and energies count from form A. A letter stands for all of a form's copies by symmetry, and a hop may be taken either way. Up to five of the lowest forms are listed, with those on the path. Other atoms than those named may lie well off their sites.", "forms": {"A": {"r2SCAN_energy_eV": 0.0, "is": "C between the sites. Nearest to the guest are 2 B at 1.54 to 1.55 Å and 1 As at 1.81 Å."}, "B": {"r2SCAN_energy_eV": 0.44, "is": "C 0.8 Å from a site of B. Nearest to the guest are 1 B at 1.46 Å and 2 As at 1.88 Å."}, "C": {"r2SCAN_energy_eV": 0.69, "is": "C 1.0 Å from a site of B. Nearest to the guest are 1 B at 1.43 Å and 1 As at 1.76 Å."}}, "hops": [{"hop": 1, "between": ["B", "A"], "largest_moves": "C by 1.8 Å", "r2SCAN_energies_along_it_eV": [0.44, 0.62, 0.6, 0.62, 0.64, 1.03, 0.17, 0.0], "is_the_highest": true}], "a_sequence_of_hops_that_repeats": [1, 1], "at_the_highest_saddle": "Nearest to the guest are 1 B at 1.49 Å, 1 As at 1.77 Å and 1 B at 2.07 Å."}, "other_spins_with_energies_over_this_lowest_form": [{"unpaired_electrons": 0, "is_a_closed_shell": true, "lowest_form_eV": {"r2SCAN": 0.17, "HSE06": 0.1}, "top_of_its_path_eV": {"r2SCAN": 0.84, "HSE06": 0.78}}], "r2SCAN_as_relaxed_by_sites_in_the_supercell_eV": {"64": 1.0, "216": 1.03, "64, for the larger cell's form and saddle": 1.0}, "structures": {"about": "The cells are the host's r²SCAN ones. The atoms are those within 4.5 Å of the guest, in Å from it, as r²SCAN relaxed them. The saddle needn't lie beside the lowest form.", "space_group": "F-43m (216)", "conventional_cell_ang": [[4.784, 0.0, 0.0], [0.0, 4.784, 0.0], [0.0, 0.0, 4.784]], "supercell_ang": [[0.0, -14.351, 0.0], [-14.351, 0.0, 0.0], [0.0, 0.0, -14.351]], "lowest_form": ["C 0.00 0.00 0.00", "B -0.38 1.06 1.06", "B -0.42 -1.06 -1.05", "As 1.80 -0.11 -0.11", "As -1.44 2.42 -0.04", "As -1.44 -0.04 2.42", "As -1.44 0.02 -2.45", "As -1.45 -2.45 0.02", "B 2.49 -1.31 1.29", "B 2.50 1.29 -1.31", "B -2.61 1.22 -1.24", "B -2.61 -1.24 1.22", "As 1.03 2.27 2.27", "As 1.04 -2.29 -2.29", "As 1.07 2.36 -2.38", "As 1.07 -2.38 2.36", "As -3.75 -0.01 -0.01", "B -0.15 3.56 -1.19", "B -0.15 -1.20 3.56", "B -0.14 1.17 -3.58", "B -0.14 -3.59 1.17", "As 3.55 -0.02 2.45", "As 3.56 2.44 -0.02", "As 3.57 -2.49 0.00", "As 3.57 0.00 -2.48", "B 2.26 3.55 1.16", "B 2.26 1.16 3.55", "B 2.26 -1.18 -3.57", "B 2.26 -3.58 -1.18"], "highest_saddle": ["C 0.00 0.00 0.00", "B -0.44 -1.00 -1.00", "As 1.58 0.57 0.56", "B -0.16 1.46 1.46", "As -1.47 -2.20 0.27", "As -1.47 0.27 -2.21", "As -1.34 0.27 2.67", "As -1.34 2.67 0.26", "B 2.42 -0.93 1.60", "B 2.43 1.61 -0.94", "B -2.57 -0.93 1.48", "B -2.56 1.48 -0.94", "As 1.00 -2.08 -2.08", "As 1.06 -2.08 2.66", "As 1.06 2.67 -2.09", "B -0.16 -3.29 1.46", "B -0.16 1.46 -3.29", "As -3.74 0.29 0.28", "As 1.05 2.71 2.71", "B -0.13 -0.90 3.87", "B -0.13 3.88 -0.90", "B 2.23 -3.27 -0.89", "B 2.23 -0.89 -3.27", "As 3.48 -2.11 0.29", "As 3.48 0.30 -2.11", "B -2.62 -3.37 -0.93", "B -2.62 -0.92 -3.38"]}, "notes_on_the_results": {"doubts": ["If the spin changes on the way, to 0 unpaired electrons, the barrier in r²SCAN could be as low as 0.84 eV. The crossing between the spins wasn't calculated.", "If the spin changes on the way, to 0 unpaired electrons, the barrier in HSE06 could be as low as 0.78 eV. The crossing between the spins wasn't calculated."]}, "warnings_in_any_run_including_those_set_aside": {"cutoff_below_recommended": "The cutoff of 420 eV is below the recommended 500 eV.", "neb_end_point": "The last end point has a residual force of 0.0513 eV/Å, so the barrier from this end point is underestimated.", "lost_moment": "An atom or the cell lost its initial magnetic moment.", "changed_spin": "The magnetic moment of an atom or the cell changed by 0.1 Bohr magnetons between two SCF runs."}, "run_times": ["a first look at one charge, with several r²SCAN relaxations side by side, in our DFT code (65 atoms): 541 s on 16 vCPUs (AMD EPYC).", "a stretch of the search, which is many r²SCAN relaxations and elastic bands, in our DFT code, 8 runs (65 to 217 atoms): 949 to 6,898 s each on 16 vCPUs (AMD EPYC).", "r²SCAN single point, in our DFT code, 6 runs (65 atoms): 13 to 38 s each on 16 vCPUs (AMD EPYC).", "r²SCAN single point, at the higher cutoff and on the finer mesh, in our DFT code, 7 runs (217 atoms): 193 to 559 s each on 16 vCPUs (AMD EPYC).", "relaxations in r²SCAN and then in HSE06, in our DFT code, 3 runs (65 atoms): 140 to 348 s each on 16 vCPUs (AMD EPYC).", "elastic bands in r²SCAN and then in HSE06, with their ends' relaxations, in our DFT code, 4 runs (65 atoms): 536 to 1,698 s each on 16 vCPUs (AMD EPYC, Intel Xeon).", "HSE06 single point, in our DFT code, 2 runs (65 atoms): 95 to 201 s each on 16 vCPUs (AMD EPYC).", "r²SCAN single points that test a closed shell against spin-polarised states, in our DFT code (217 atoms): 499 s on 16 vCPUs (AMD EPYC).", "r²SCAN and HSE06 single points that test a closed shell against spin-polarised states, in our DFT code, 2 runs (65 atoms): 641 to 673 s each on 16 vCPUs (AMD EPYC).", "a stretch of the search, which is many r²SCAN relaxations and elastic bands, in our DFT code (217 atoms): 2,036 s on 32 vCPUs (AMD EPYC)."]}